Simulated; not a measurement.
{"formula": "HfAu3", "space_group": "Pmmn", "property": "relaxed structure and ground state", "method": {"name": "rev-vdW-DF2", "program": "VASP 6.6.1", "in_general": "The crystal is relaxed with density functional theory in VASP, a plane-wave PAW code, using rev-vdW-DF2, a nonlocal van der Waals functional, with spin. DFT starts from a learned potential's guess (PET-MAD or PET-OMat) where that lies near the starting structure, and from the starting structure too where the guess goes far. A few collinear magnetic orders are tried wherever a moment survives, and the relaxation keeps the starting symmetry unless such an order lowers it. All this is at 0 K, for perfectly ordered crystals, without zero-point energy, spin–orbit coupling or a Hubbard U. VASP gives the energies, forces and stresses, and our own optimiser moves the atoms and the cell, with the stress corrected for the finite cutoff."}, "structure": {"origin_choice": 2, "cell": {"a": 4.818, "b": 6.066, "c": 4.918}, "sites": [["Hf", "2a", 0.25, 0.25, 0.1624], ["Au", "2b", 0.25, 0.75, 0.157], ["Au", "4e", 0.25, 0.5011, 0.6655]], "relaxed_in": "rev-vdW-DF2", "starting_structure": "a calculated one from the Materials Project", "before_relaxation": {"space_group": "Pmmn", "origin_choice": 2, "cell": {"a": 4.835, "b": 6.029, "c": 4.912}, "sites": [["Hf", "2a", 0.25, 0.25, 0.1597], ["Au", "2b", 0.25, 0.75, 0.1541], ["Au", "4e", 0.25, 0.5019, 0.6632]]}}, "values": {"volume_Å3_per_atom": 17.97, "density_g_per_cm3": 17.78, "formation_energy_eV_per_atom": -0.513, "band_gap_eV": 0.0, "magnetic_order": "none"}, "notes_on_the_results": {"notes": ["Relaxed HfAu₃: space group Pmmn, 8 atoms in the primitive cell, 17.97 Å³ per atom, 17.78 g/cm³", "Neighbours: Hf has 12 Au at 2.88 to 3.03 Å [anticuboctahedron]. Au1 has 8 Au (2 at 2.85, 2 at 2.92 and 4 at 2.98 Å) and 4 Hf (2 at 2.88 and 2 at 3.03 Å) [anticuboctahedron]. Au2 has 8 Au at 2.85 to 3.05 Å and 4 Hf (1 at 2.88, 1 at 2.91 and 2 at 2.97 Å) [anticuboctahedron].", "Formation energy: −0.513 eV per atom, from hcp Hf (space group P6_3/mmc) and fcc Au (space group Fm-3m).", "Magnetism: no moments. No lower state came from starting with parallel spins.", "Band gap (rev-vdW-DF2): none, so it is a metal. The density of states at the Fermi level, averaged over about 0.1 eV, is 0.43 per eV per atom."]}, "run_times": {"this_calculation": ["VASP, rev-vdW-DF2 single point, 4 runs (8 atoms): from 46 s (36 k-points, spin-polarised, light settings) to 2.2 min (336 k-points) on 16 vCPUs, summing to 6.3 min.", "The learned potential PET-OMat, finite-difference Hessian to precondition DFT's relaxation, 2 runs (8 atoms): 12 to 13 s each on 4 vCPUs (AMD EPYC).", "VASP, rev-vdW-DF2 relaxation, 2 runs (8 atoms): 4.2 min (150 k-points, 5 steps) and 7.9 min (336 k-points, 3 steps) on 16 vCPUs.", "VASP, rev-vdW-DF2 single point with band energies (8 atoms, 300 k-points, bands at 170 k-points): 4.7 min on 16 vCPUs (Intel Xeon).", "Together these used 6.2 vCPU-hours."]}}